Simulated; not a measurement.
{"formula": "CdCN3H6Br3", "space_group": "C2/c", "property": "Bader charges", "method": {"name": "r²SCAN+rVV10, with Bader's analysis of the density", "program": "our DFT code", "known_error": "In our tests on over 100 crystals, our DFT code's and VASP's mean charges of an element differed by 0.01 e in the median, and by about 0.3 e at most, in perchlorates, where our DFT code's match a calculation with all the electrons."}, "notes": ["A Bader charge is not an oxidation state: in a salt it's usually smaller, and in an alloy it also counts how the atoms share the space.", "Our own script averages the atoms' charges, and gives any maximum of the density on a bond between two like atoms of a non-metal or metalloid to those atoms.", "The remaining notes are on the crystal's structure and ground state.", "The gap in r²SCAN+rVV10 is typically 20 to 30% too narrow, by our tests."], "structure": {"cell": {"a": 7.485, "b": 16.023, "c": 7.387, "beta": 109.73}, "sites": [["Cd", "4e", 0, 0.0493, 0.25], ["C", "4e", 0, 0.6855, 0.25], ["N", "4e", 0, 0.7685, 0.25], ["N", "8f", 0.0191, 0.3561, 0.9109], ["H", "8f", 0.0074, 0.1997, 0.8701], ["H", "8f", 0.0243, 0.3254, 0.0321], ["H", "8f", 0.0347, 0.4187, 0.9151], ["Br", "4e", 0, 0.2108, 0.25], ["Br", "8f", 0.2376, 0.0449, 0.6461]], "relaxed_in": "r²SCAN+rVV10", "starting_structure": "a calculated one from the Materials Project"}, "values": {"mean_charges_e": {"Cd": 1.05, "C": 1.88, "N": -1.31, "H": 0.47, "Br": -0.62}, "mean_basin_volumes_Å3": {"Cd": 18.9, "C": 4.3, "N": 17.0, "H": 3.4, "Br": 37.9}}, "ground_state": {"method": "r²SCAN+rVV10", "program": "our DFT code", "energy_above_hull_meV_per_atom": 20, "magnetic_order": "none"}, "run_times": {"this_property": ["Our DFT code, r²SCAN+rVV10 single point with Bader charges (28 atoms, 108 k-points): 17 s on 16 vCPUs (AMD EPYC)."]}}